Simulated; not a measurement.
{"formula": "CrP2", "space_group": "C2/m", "property": "optical response and colour of a metal", "method": {"name": "r²SCAN", "program": "dft", "known_error": "In our tests on 21 metals, its reflectance near 633 nm missed the measured one by 4 percentage points in the median, but by 19 to 28 in copper, TiN and AuAl₂, and in an earlier test by 38 in VN."}, "notes": ["The spectrum is that of independent particles, without local fields or spin–orbit coupling. The free electrons' damping isn't calculated, but taken as 0.1 eV. The transitions between bands are smeared by 0.1 eV, and their lifetimes, which would smooth peaks and dips, are left out.", "A reflectance is a flat surface's at normal incidence, and the colour is that of its mirror reflection in daylight. They and ε are means over polarisations. The film is free-standing and has that mean ε, and the sunlight is AM1.5G. The sphere is far smaller than the wavelength, and a value for a range is a mean over photon energy.", "The lowest plasmon is taken as the first energy at which ε₁ rises through zero with an ε₂ under 2, or under 5 if that zero is sharp.", "The remaining notes are on the crystal's structure and ground state.", "The measured crystal that matches it was made under high pressure, and may be only metastable at normal pressure.", "A real form can lie above another if it is made at high pressure or temperature. DFT can also misrank two forms, as r²SCAN puts rutile above anatase, and hcp Co above bcc.", "r²SCAN puts the magnetic metals Cr, Fe and Co too low in energy beside many of their compounds, so one that has been made can seem unstable, most of all where that element is among its competing phases."], "caution": "The crystal's structure or ground state is in some doubt; see the notes after the results.", "structure": {"cell": {"a": 8.132, "b": 3.008, "c": 7.054, "beta": 119.44}, "sites": [["Cr", "4i", 0.1578, 0, 0.2047], ["P", "4i", 0.1447, 0, 0.5289], ["P", "4i", 0.3985, 0, 0.0963]], "relaxed_in": "r²SCAN", "starting_structure": "a measured one from the Crystallography Open Database"}, "values": {"unscreened_plasma_energy_of_free_electrons_eV": 2.19, "least_unscreened_plasma_energy_over_polarisations_eV": 1.5, "polarisation_of_plasmon_and_onset": "in the direction in which the crystal conducts best", "lowest_plasmon_eV": null, "interband_onset_eV": null, "reflectance_percent": {"450 nm": 48, "550 nm": 47, "633 nm": 45, "650 nm": 45}, "permittivity_at_633_nm": {"ε1": 20, "ε2": 12}, "interband_ε2": {"0.5 eV": 7.7, "0.75 eV": 11, "1 eV": 11, "1.25 eV": 12, "1.5 eV": 13, "2 eV": 12, "3 eV": 19, "5 eV": 23}, "colour_CIELAB": {"L*": 74, "a*": 0, "b*": -2, "C*": 2}, "sunlight_absorbed_by_an_opaque_piece_percent": 53, "daylight_through_a_10_nm_film_percent": 24, "width_of_hyperbolic_range_eV": 0.01, "absorption_of_a_small_sphere_in_water_um2_per_um3": {"400 to 700 nm": 5.2, "700 to 1350 nm": 2.4}, "mean_interband_ε2_from_800_to_2500_nm": 11}, "ground_state": {"method": "r²SCAN", "program": "dft", "energy_above_hull_meV_per_atom": 79, "magnetic_order": "none"}, "notes_on_the_results": {"notes": ["The free electrons' plasma energy is 2.19 eV (3.0 at 14° from c, 1.7 at 16° from a and 1.5 along b). The plasmon is given for light polarised in the direction in which the crystal conducts best. That polarisation's ε₁ first rises through zero at 0.43 eV, but with an ε₂ of 21 that is too damped to count as a plasmon. That polarisation has no plasmon up to 22 eV.", "Up to 8 eV, the mean ε₂ of the transitions between bands has a local peak of 26 at 3.8 eV. For light polarised in the direction in which the crystal conducts best, the ε₂ of the transitions between bands is already over 1 at 0.3 eV, the lowest energy that is looked at, so no onset is given.", "At 633 nm, depending on the polarisation, the reflectance runs from 44 to 47%, a contrast of 3 points.", "The absorption of a small sphere of it in water has no strong, clear peak between 0.5 and 5 eV, but rises to 24 μm² per μm³ by 5 eV. The sphere's plasmon needs ε₁ near −3.5 and a small ε₂.", "From 4.74 eV to 5.22 eV, ε₁ is negative for one polarisation and positive for another, and that is the widest of several such stretches. But to count as hyperbolic it has to be larger in size than ε₂ in both, and no such range is 0.05 eV wide. Within that stretch it comes nearest at 4.92 eV, where ε is −2.7 + 23i at 54° from c and 2.8 + 26i at 25° from a.", "The remaining notes are on the crystal's structure and ground state.", "Another structure of this formula, one built by analogy with a form of CrSb₂, in space group Pnnm, lies 68 meV per atom below the crystal."]}, "run_times": {"this_property": ["r²SCAN single point with independent-particle optics (6 atoms, 810 k-points, 35 empty bands): 5.2 min on 4 vCPUs (AMD EPYC)."]}}